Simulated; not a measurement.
{"formula": "RhTaO4", "space_group": "I4_1md", "property": "surface energy and band edges", "of": {"face": "(1 0 1)", "terminations": ["Rh, with O at 0.84 Å beneath it as cut", "O, with TaO2 at 0.24 Å beneath it as cut"]}, "method": {"name": "r²SCAN on a slab", "program": "dft"}, "notes": ["The cut breaks 13.3 Rh–O (1.99 to 2.04 Å) and 3.3 Ta–O (2.02 Å) bonds per nm², for the two new faces together.", "The slab's two sides differ, so its energy and stress are their means, and any pair of numbers is in the order of the terminations.", "The slab is bare and stoichiometric. A learned potential (PET-OMat) chose its cut.", "The values leave out spin–orbit coupling.", "The remaining notes are on the crystal's structure and ground state.", "In our tests on compounds of Rh, Ir, Pd, Pt or Au with oxygen or a halogen, the gap in r²SCAN was typically 30 to 50% narrower than HSE06's, which may itself be too wide."], "caution": "Some of these results are doubtful; see the notes after them.", "structure": {"cell": {"a": 6.681, "c": 6.031}, "sites": [["Rh", "4a", 0, 0, 0], ["Ta", "4a", 0, 0, 0.4871], ["O", "8b", 0, 0.1972, 0.7416], ["O", "8b", 0, 0.2016, 0.2599]], "relaxed_in": "r²SCAN", "starting_structure": "a calculated one from the Materials Project", "slab": {"atoms": 60, "thickness_A": 22.4, "surface_cell": {"a": 5.6, "b": 5.6, "gamma": 106.8}}}, "values": {"mean_surface_energy_J_per_m2": null, "ionisation_energy_eV": null, "electron_affinity_eV": null}, "ground_state": {"method": "r²SCAN", "program": "dft", "energy_above_hull_meV_per_atom": 12, "magnetic_order": "none"}, "notes_on_the_results": {"notes": ["As cut, the slab has an electric field inside, from a polar cut or from charge that passes between its sides, and it wasn't relaxed. Another termination of this face needn't have one. Such a field tilts a slab's levels, and makes its energy depend on its thickness. So its figures are unreliable, and none is given as a value.", "The remaining notes are on the crystal's structure and ground state.", "The crystal lies 12 meV per atom above another structure of this formula, one from our own calculations in space group P-42_1m."], "on_the_method": {"known_error": "None applies, since it gives no value."}}, "run_times": {"this_property": ["The learned potential PET-OMat, first guess at the structure, which DFT may not use (12 atoms): 9 s on 4 vCPUs (AMD EPYC).", "The learned potential PET-OMat, screening and relaxations of candidate slabs, 3 runs (at most 128 atoms): from 54 s (1 face) to 4.9 min (13 faces) on 16 vCPUs (Intel Xeon), summing to 7.7 min.", "r²SCAN relaxation in a fixed cell, 7 runs (cell with vacuum): from 22 s (36 atoms, 9 k-points, 6 steps) to 9.9 min (120 atoms, 28 k-points, 9 steps) on 16 vCPUs (Intel Xeon), summing to 20 min.", "r²SCAN single point, 13 runs: from 20 s (36 atoms, 25 k-points, cell with vacuum) to 15 min (120 atoms, 50 k-points, cell with vacuum) on 16 vCPUs, summing to 44 min.", "r²SCAN single point, 6 runs: from 14 s (12 atoms, 96 k-points) to 46 s (48 atoms, 9 k-points, cell with vacuum) on 4 vCPUs (Intel Xeon), summing to 3.1 min.", "r²SCAN single point with band energies, 2 runs (25 k-points, cell with vacuum): 2.1 min (60 atoms, bands at 38 k-points) and 5.1 min (72 atoms, bands at 16 k-points) on 16 vCPUs (Intel Xeon).", "r²SCAN single point with band energies, 2 runs (12 atoms, bands at 1 k-point): 8 s (45 k-points) and 10 s (5×5×5 k-mesh) on 4 vCPUs (Intel Xeon).", "HSE06 single point with band energies (12 atoms, 5×5×5 k-mesh, bands at 3 k-points): 42 s on 16 vCPUs (Intel Xeon).", "HSE06 single point, 3 runs (cell with vacuum): from 76 s (36 atoms, 9 k-points) to 6.5 min (72 atoms, 8 k-points) on 16 vCPUs (Intel Xeon), summing to 10 min.", "Together these used 24 vCPU-hours.", "These runs were for 4 cuts of its faces together."]}}